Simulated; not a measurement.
{"material": "amorphous Ta₀.₈Y₀.₂O₂.₃ on GaN", "family": "amorphous insulators on GaN and silicon carbide", "design": {"channel": "GaN", "host": "Ta", "guest": "Y", "share": 0.2, "nitrogen": 0}, "what": "one periodic stack of amorphous Ta₀.₈Y₀.₂O₂.₃ and GaN(0001), with two interfaces", "formula": "Ga120Ta24Y6H18N120O78", "method": "Quenched from the melt with the learned potential PET-MAD, and partly relaxed in r²SCAN with the channel's inner planes held. The barriers use this stack's line-up, HSE06 edges for the channel, and dielectric-dependent PBE0 edges for the vibrating glass. The channel is two mirrored halves, whose backs are capped with hydrogen and face each other across a gap.", "check_against_measurements": {"summary": "Barriers for holes were compared with 18 photoemission values from three groups, mostly of simple oxides on GaN. A change of insulator within one group's values was 0.63 eV off, against 1.03 eV for predicting no change, but among the metal oxides alone it was hardly better than predicting no change. Barriers for electrons failed the same check (1.6 eV off, no better than no change), and oxynitrides, the interface's own dipole and the other properties are unchecked.", "properties": {"barrier for holes": {"bar": "missed, with an error in a change of 0.63 eV, where 0.5 was allowed and predicting no change gives 1.03", "least_change_taken_as_resolved": "0.65 eV"}}, "failed": {"barrier for electrons": "an error in a change of 1.63 eV, against a bar of 0.50 and 1.60 for predicting no change"}}, "known_limit": "Against 12 measured cases on GaN and SiC, ten of this method's conduction edges were within about 0.8 eV, as often high as low. MgO's was about 3 eV too low, and that of an oxide of Al and Ti 1.5 eV too high. So a change in the barrier for electrons between insulators was no better than predicting none.", "caveats": ["By our own rule, a cell is partly crystallised if its cations' strongest Bragg peak is over half a perfect crystal's. Glassy ones have 0.15 to 0.4 of it, and some lie between.", "The hybrid's gaps of these glasses can miss those of real films by about 2 eV either way. Silica's is 9.9 eV against a measured 8.9 (Afanas'ev and Stesmans, 2000), and MgO's barriers on GaN are 2.3 eV for holes and 0.1 for electrons, against a measured 1.2 and 2.8 (Supardan and colleagues, 2019)."], "against_photoemission": "This very pair wasn't compared. In the check's Ta₂O₅ on GaN, the insulator's conduction edge over the channel's valence edge is 0.78 eV above one group's measured value, and the barrier for holes is 0.44 eV above one group's measured value. This design may miss by another amount.", "quench_ps": 13.8, "partly_crystallised": false, "strongest_bragg_peak_of_the_cations": 0.383, "barriers_ev": {"electrons": 1.526, "holes": 0.887}, "r2scan_gap_at_one_k_point_ev": 2.42, "largest_force_left_ev_angstrom": 0.062, "structure_from_learned_potential": {"lattice_angstrom": [[9.567, 5.524, 0.0], [-9.567, 5.524, 0.0], [0.0, 0.0, 46.977]], "sites_fractional": [["Ga", 0.9945, 0.4966, 0.596], ["Ga", 0.1645, 0.829, 0.5977], ["Ga", 0.0017, 0.0031, 0.5966], ["Ga", 0.1686, 0.3329, 0.5982], ["Ga", 0.3326, 0.6657, 0.5959], ["Ga", 0.3312, 0.1659, 0.5948], ["Ga", 0.5006, 0.5019, 0.5961], ["Ga", 0.6679, 0.8343, 0.598], ["Ga", 0.4962, 0.9996, 0.5972], ["Ga", 0.66, 0.333, 0.5955], ["Ga", 0.8322, 0.6678, 0.5989], ["Ga", 0.8333, 0.1651, 0.5999], ["N", 0.1629, 0.6618, 0.5831], ["N", 0.3292, 0.9965, 0.5831], ["N", 0.1656, 0.1674, 0.5829], ["N", 0.3326, 0.4998, 0.5833], ["N", 0.5021, 0.8356, 0.584], ["N", 0.4974, 0.3344, 0.5822], ["N", 0.6678, 0.6683, 0.5839], ["N", 0.8332, 0.0026, 0.584], ["N", 0.6663, 0.1661, 0.5846], ["N", 0.8281, 0.5009, 0.5834], ["N", 0.9996, 0.8331, 0.5843], ["N", 0.9996, 0.3304, 0.5848], ["Ga", 0.1662, 0.6662, 0.5418], ["Ga", 0.3326, 0.999, 0.5418], ["Ga", 0.1662, 0.1669, 0.5417], ["Ga", 0.3329, 0.4996, 0.5419], ["Ga", 0.501, 0.8339, 0.5422], ["Ga", 0.4999, 0.3338, 0.5412], ["Ga", 0.6675, 0.6672, 0.5423], ["Ga", 0.8332, 0.0008, 0.5424], ["Ga", 0.6671, 0.1662, 0.5425], ["Ga", 0.8326, 0.5009, 0.5419], ["Ga", 0.0, 0.8331, 0.5425], ["Ga", 0.9999, 0.3322, 0.5426], ["N", 0.0, 0.5, 0.5284], ["N", 0.1667, 0.8333, 0.5284], ["N", 0.0, 0.0, 0.5284], ["N", 0.1667, 0.3333, 0.5284], ["N", 0.3333, 0.6667, 0.5284], ["N", 0.3333, 0.1667, 0.5284], ["N", 0.5, 0.5, 0.5284], ["N", 0.6667, 0.8333, 0.5284], ["N", 0.5, 0.0, 0.5284], ["N", 0.6667, 0.3333, 0.5284], ["N", 0.8333, 0.6667, 0.5284], ["N", 0.8333, 0.1667, 0.5284], ["Ga", 0.0, 0.5, 0.4867], ["Ga", 0.1667, 0.8333, 0.4867], ["Ga", 0.0, 0.0, 0.4867], ["Ga", 0.1667, 0.3333, 0.4867], ["Ga", 0.3333, 0.6667, 0.4867], ["Ga", 0.3333, 0.1667, 0.4867], ["Ga", 0.5, 0.5, 0.4867], ["Ga", 0.6667, 0.8333, 0.4867], ["Ga", 0.5, 0.0, 0.4867], ["Ga", 0.6667, 0.3333, 0.4867], ["Ga", 0.8333, 0.6667, 0.4867], ["Ga", 0.8333, 0.1667, 0.4867], ["N", 0.1667, 0.6667, 0.4731], ["N", 0.3333, 1.0, 0.4731], ["N", 0.1667, 0.1667, 0.4731], ["N", 0.3333, 0.5, 0.4731], ["N", 0.5, 0.8333, 0.4731], ["N", 0.5, 0.3333, 0.4731], ["N", 0.6667, 0.6667, 0.4731], ["N", 0.8333, 1.0, 0.4731], ["N", 0.6667, 0.1667, 0.4731], ["N", 0.8333, 0.5, 0.4731], ["N", 0.0, 0.8333, 0.4731], ["N", 1.0, 0.3333, 0.4731], ["Ga", 0.1667, 0.6667, 0.4314], ["Ga", 0.3333, 1.0, 0.4314], ["Ga", 0.1667, 0.1667, 0.4314], ["Ga", 0.3333, 0.5, 0.4314], ["Ga", 0.5, 0.8333, 0.4314], ["Ga", 0.5, 0.3333, 0.4314], ["Ga", 0.6667, 0.6667, 0.4314], ["Ga", 0.8333, 1.0, 0.4314], ["Ga", 0.6667, 0.1667, 0.4314], ["Ga", 0.8333, 0.5, 0.4314], ["Ga", 0.0, 0.8333, 0.4314], ["Ga", 1.0, 0.3333, 0.4314], ["N", 0.0, 0.5, 0.4178], ["N", 0.1667, 0.8333, 0.4178], ["N", 0.0, 0.0, 0.4178], ["N", 0.1667, 0.3333, 0.4178], ["N", 0.3333, 0.6667, 0.4178], ["N", 0.3333, 0.1667, 0.4178], ["N", 0.5, 0.5, 0.4178], ["N", 0.6667, 0.8333, 0.4178], ["N", 0.5, 0.0, 0.4178], ["N", 0.6667, 0.3333, 0.4178], ["N", 0.8333, 0.6667, 0.4178], ["N", 0.8333, 0.1667, 0.4178], ["Ga", 0.0, 0.5, 0.3761], ["Ga", 0.1667, 0.8333, 0.3761], ["Ga", 0.0, 0.0, 0.3761], ["Ga", 0.1667, 0.3333, 0.3761], ["Ga", 0.3333, 0.6667, 0.3761], ["Ga", 0.3333, 0.1667, 0.3761], ["Ga", 0.5, 0.5, 0.3761], ["Ga", 0.6667, 0.8333, 0.3761], ["Ga", 0.5, 0.0, 0.3761], ["Ga", 0.6667, 0.3333, 0.3761], ["Ga", 0.8333, 0.6667, 0.3761], ["Ga", 0.8333, 0.1667, 0.3761], ["N", 0.1667, 0.6667, 0.3625], ["N", 0.3333, 1.0, 0.3625], ["N", 0.1667, 0.1667, 0.3625], ["N", 0.3333, 0.5, 0.3625], ["N", 0.5, 0.8333, 0.3625], ["N", 0.5, 0.3333, 0.3625], ["N", 0.6667, 0.6667, 0.3625], ["N", 0.8333, 1.0, 0.3625], ["N", 0.6667, 0.1667, 0.3625], ["N", 0.8333, 0.5, 0.3625], ["N", 0.0, 0.8333, 0.3625], ["N", 1.0, 0.3333, 0.3625], ["H", 0.3333, 1.0, 0.3408], ["H", 0.1667, 0.1667, 0.3408], ["H", 0.3333, 0.5, 0.3408], ["H", 0.5, 0.8333, 0.3408], ["H", 0.6667, 0.6667, 0.3408], ["H", 0.6667, 0.1667, 0.3408], ["H", 0.8333, 0.5, 0.3408], ["H", 0.0, 0.8333, 0.3408], ["H", 1.0, 0.3333, 0.3408], ["Ga", 0.9986, 0.5017, 0.0018], ["Ga", 0.1688, 0.8349, 0.0002], ["Ga", 0.0023, 0.0042, 0.9978], ["Ga", 0.1663, 0.3345, 0.0003], ["Ga", 0.3349, 0.6691, 0.001], ["Ga", 0.336, 0.1677, 0.0011], ["Ga", 0.5028, 0.5038, 0.9974], ["Ga", 0.6684, 0.8386, 0.0012], ["Ga", 0.5015, 0.0029, 0.0017], ["Ga", 0.6659, 0.335, 0.0006], ["Ga", 0.8327, 0.6722, 0.0011], ["Ga", 0.8353, 0.1706, 0.0007], ["N", 0.1661, 0.6668, 0.0142], ["N", 0.3342, 0.0007, 0.0147], ["N", 0.168, 0.167, 0.0131], ["N", 0.3352, 0.5008, 0.0125], ["N", 0.5015, 0.8362, 0.0147], ["N", 0.501, 0.3384, 0.0135], ["N", 0.664, 0.6695, 0.0138], ["N", 0.8384, 0.0048, 0.0138], ["N", 0.6685, 0.1697, 0.0145], ["N", 0.8306, 0.5043, 0.014], ["N", 0.0033, 0.8387, 0.013], ["N", 0.0009, 0.3357, 0.0145], ["Ga", 0.1667, 0.6669, 0.0554], ["Ga", 0.3334, 0.9999, 0.0557], ["Ga", 0.1663, 0.166, 0.0548], ["Ga", 0.3342, 0.4999, 0.0546], ["Ga", 0.5005, 0.8338, 0.0557], ["Ga", 0.5004, 0.3347, 0.055], ["Ga", 0.6655, 0.6664, 0.0551], ["Ga", 0.8347, 0.0008, 0.0551], ["Ga", 0.6671, 0.1671, 0.0556], ["Ga", 0.8327, 0.5005, 0.0554], ["Ga", 0.0009, 0.8348, 0.0548], ["Ga", 0.0001, 0.3334, 0.0556], ["N", 0.0, 0.5, 0.0689], ["N", 0.1667, 0.8333, 0.0689], ["N", 0.0, 0.0, 0.0689], ["N", 0.1667, 0.3333, 0.0689], ["N", 0.3333, 0.6667, 0.0689], ["N", 0.3333, 0.1667, 0.0689], ["N", 0.5, 0.5, 0.0689], ["N", 0.6667, 0.8333, 0.0689], ["N", 0.5, 0.0, 0.0689], ["N", 0.6667, 0.3333, 0.0689], ["N", 0.8333, 0.6667, 0.0689], ["N", 0.8333, 0.1667, 0.0689], ["Ga", 0.0, 0.5, 0.1106], ["Ga", 0.1667, 0.8333, 0.1106], ["Ga", 0.0, 0.0, 0.1106], ["Ga", 0.1667, 0.3333, 0.1106], ["Ga", 0.3333, 0.6667, 0.1106], ["Ga", 0.3333, 0.1667, 0.1106], ["Ga", 0.5, 0.5, 0.1106], ["Ga", 0.6667, 0.8333, 0.1106], ["Ga", 0.5, 0.0, 0.1106], ["Ga", 0.6667, 0.3333, 0.1106], ["Ga", 0.8333, 0.6667, 0.1106], ["Ga", 0.8333, 0.1667, 0.1106], ["N", 0.1667, 0.6667, 0.1242], ["N", 0.3333, 1.0, 0.1242], ["N", 0.1667, 0.1667, 0.1242], ["N", 0.3333, 0.5, 0.1242], ["N", 0.5, 0.8333, 0.1242], ["N", 0.5, 0.3333, 0.1242], ["N", 0.6667, 0.6667, 0.1242], ["N", 0.8333, 1.0, 0.1242], ["N", 0.6667, 0.1667, 0.1242], ["N", 0.8333, 0.5, 0.1242], ["N", 0.0, 0.8333, 0.1242], ["N", 1.0, 0.3333, 0.1242], ["Ga", 0.1667, 0.6667, 0.1659], ["Ga", 0.3333, 1.0, 0.1659], ["Ga", 0.1667, 0.1667, 0.1659], ["Ga", 0.3333, 0.5, 0.1659], ["Ga", 0.5, 0.8333, 0.1659], ["Ga", 0.5, 0.3333, 0.1659], ["Ga", 0.6667, 0.6667, 0.1659], ["Ga", 0.8333, 1.0, 0.1659], ["Ga", 0.6667, 0.1667, 0.1659], ["Ga", 0.8333, 0.5, 0.1659], ["Ga", 0.0, 0.8333, 0.1659], ["Ga", 1.0, 0.3333, 0.1659], ["N", 0.0, 0.5, 0.1795], ["N", 0.1667, 0.8333, 0.1795], ["N", 0.0, 0.0, 0.1795], ["N", 0.1667, 0.3333, 0.1795], ["N", 0.3333, 0.6667, 0.1795], ["N", 0.3333, 0.1667, 0.1795], ["N", 0.5, 0.5, 0.1795], ["N", 0.6667, 0.8333, 0.1795], ["N", 0.5, 0.0, 0.1795], ["N", 0.6667, 0.3333, 0.1795], ["N", 0.8333, 0.6667, 0.1795], ["N", 0.8333, 0.1667, 0.1795], ["Ga", 0.0, 0.5, 0.2211], ["Ga", 0.1667, 0.8333, 0.2211], ["Ga", 0.0, 0.0, 0.2211], ["Ga", 0.1667, 0.3333, 0.2211], ["Ga", 0.3333, 0.6667, 0.2211], ["Ga", 0.3333, 0.1667, 0.2211], ["Ga", 0.5, 0.5, 0.2211], ["Ga", 0.6667, 0.8333, 0.2211], ["Ga", 0.5, 0.0, 0.2211], ["Ga", 0.6667, 0.3333, 0.2211], ["Ga", 0.8333, 0.6667, 0.2211], ["Ga", 0.8333, 0.1667, 0.2211], ["N", 0.1667, 0.6667, 0.2348], ["N", 0.3333, 1.0, 0.2348], ["N", 0.1667, 0.1667, 0.2348], ["N", 0.3333, 0.5, 0.2348], ["N", 0.5, 0.8333, 0.2348], ["N", 0.5, 0.3333, 0.2348], ["N", 0.6667, 0.6667, 0.2348], ["N", 0.8333, 1.0, 0.2348], ["N", 0.6667, 0.1667, 0.2348], ["N", 0.8333, 0.5, 0.2348], ["N", 0.0, 0.8333, 0.2348], ["N", 1.0, 0.3333, 0.2348], ["H", 0.3333, 1.0, 0.2565], ["H", 0.1667, 0.1667, 0.2565], ["H", 0.3333, 0.5, 0.2565], ["H", 0.5, 0.8333, 0.2565], ["H", 0.6667, 0.6667, 0.2565], ["H", 0.6667, 0.1667, 0.2565], ["H", 0.8333, 0.5, 0.2565], ["H", 0.0, 0.8333, 0.2565], ["H", 1.0, 0.3333, 0.2565], ["O", 0.0096, 0.5491, 0.876], ["O", 0.9597, 0.4808, 0.9639], ["O", 0.8253, 0.4919, 0.9138], ["Ta", 0.6425, 0.741, 0.7723], ["Y", 0.1739, 0.4908, 0.8882], ["Y", 0.9974, 0.6436, 0.6667], ["O", 0.4247, 0.2841, 0.6825], ["O", 0.3326, 0.0506, 0.7337], ["Ta", 0.6766, 0.0074, 0.9361], ["Ta", 0.9831, 0.8614, 0.829], ["Y", 0.3446, 0.6498, 0.7176], ["O", 0.492, 0.0807, 0.7894], ["O", 0.349, 0.6973, 0.9627], ["O", 0.4449, 0.0517, 0.8472], ["O", 0.3125, 0.9876, 0.6803], ["O", 0.5194, 0.5934, 0.8429], ["O", 0.5226, 0.5138, 0.9582], ["O", 0.3487, 0.6882, 0.6347], ["O", 0.2146, 0.3978, 0.8489], ["Ta", 0.9487, 0.0801, 0.7429], ["Ta", 0.3537, 0.5771, 0.8248], ["O", 0.063, 0.0622, 0.8324], ["O", 0.8105, 0.9283, 0.7633], ["Ta", 0.7482, 0.5448, 0.8032], ["Ta", 0.1871, 0.4292, 0.7676], ["Ta", 0.8618, 0.8616, 0.6565], ["O", 0.7052, 0.8438, 0.6365], ["O", 0.6613, 0.3133, 0.9612], ["O", 0.3466, 0.5055, 0.6852], ["O", 0.8289, 0.1758, 0.9609], ["O", 0.6895, 0.8817, 0.9627], ["O", 0.2964, 0.1601, 0.8013], ["Ta", 0.6441, 0.7277, 0.8702], ["Y", 0.1096, 0.6865, 0.773], ["Ta", 0.4861, 0.1702, 0.9352], ["O", 0.8279, 0.1781, 0.6405], ["O", 0.8625, 0.436, 0.6863], ["O", 0.4705, 0.8352, 0.6863], ["Ta", 0.4549, 0.1543, 0.6621], ["Ta", 0.834, 0.3645, 0.9368], ["O", 0.372, 0.0038, 0.9149], ["O", 0.8384, 0.0196, 0.9172], ["O", 0.1926, 0.8343, 0.9617], ["O", 0.8485, 0.6903, 0.6392], ["O", 0.6272, 0.1713, 0.679], ["O", 0.812, 0.7533, 0.8041], ["O", 0.6691, 0.1735, 0.9202], ["O", 0.5831, 0.8531, 0.8666], ["O", 0.5038, 0.7186, 0.7982], ["Ta", 0.2289, 0.2431, 0.8299], ["O", 0.142, 0.2419, 0.9044], ["O", 0.1228, 0.5228, 0.7446], ["O", 0.8238, 0.5819, 0.8412], ["O", 0.8206, 0.8275, 0.8569], ["O", 0.6317, 0.5652, 0.7738], ["O", 0.1671, 0.7938, 0.6361], ["Ta", 0.3338, 0.8129, 0.6584], ["O", 0.5151, 0.8826, 0.9171], ["O", 0.999, 0.0093, 0.6361], ["O", 0.092, 0.836, 0.8027], ["O", 0.5081, 0.0052, 0.9618], ["O", 0.0501, 0.2285, 0.7683], ["O", 0.0861, 0.792, 0.7345], ["O", 0.9913, 0.0127, 0.9569], ["Ta", 0.8997, 0.627, 0.8792], ["O", 0.141, 0.3093, 0.962], ["O", 0.8117, 0.9077, 0.6908], ["O", 0.6379, 0.3141, 0.6358], ["Y", 0.4032, 0.8762, 0.8744], ["O", 0.0174, 0.8469, 0.6819], ["O", 0.2459, 0.7109, 0.9077], ["O", 0.8272, 0.7165, 0.9635], ["O", 0.1989, 0.3333, 0.6369], ["O", 0.6156, 0.3539, 0.8137], ["Ta", 0.0237, 0.1972, 0.933], ["O", 0.333, 0.4756, 0.7452], ["O", 0.6654, 0.7373, 0.9152], ["O", 0.1989, 0.6963, 0.6862], ["O", 0.5611, 0.7388, 0.7389], ["O", 0.8853, 0.5407, 0.7836], ["O", 0.6007, 0.0339, 0.7343], ["O", 0.3499, 0.1821, 0.6334], ["Ta", 0.4444, 0.9964, 0.7533], ["O", 0.3645, 0.1612, 0.963], ["O", 0.4621, 0.9966, 0.6367], ["O", 0.0458, 0.8036, 0.8605], ["Ta", 0.456, 0.1761, 0.82], ["O", 0.5025, 0.5021, 0.6354], ["O", 0.9323, 0.7794, 0.9097], ["Ta", 0.1572, 0.9392, 0.711], ["Ta", 0.3577, 0.3908, 0.6594], ["O", 0.2122, 0.5712, 0.7968], ["O", 0.3353, 0.8041, 0.7547], ["Ta", 0.3265, 0.8214, 0.9396], ["O", 0.878, 0.1519, 0.7186], ["O", 0.941, 0.4711, 0.6339], ["O", 0.4946, 0.319, 0.9145], ["O", 0.2961, 0.3966, 0.8012], ["O", 0.9734, 0.3334, 0.9171], ["O", 0.0845, 0.0527, 0.7241], ["O", 0.3044, 0.6659, 0.8521], ["Ta", 0.7916, 0.3168, 0.656], ["Ta", 0.5375, 0.5108, 0.9182], ["O", 0.6742, 0.5645, 0.8864], ["Y", 0.6809, 0.0049, 0.6939], ["Ta", 0.8468, 0.8376, 0.9349], ["O", 0.3987, 0.5281, 0.9022], ["O", 0.3743, 0.2559, 0.8502]]}, "structure_after_r2scan": {"lattice_angstrom": [[9.567, 5.524, 0.0], [-9.567, 5.524, 0.0], [0.0, 0.0, 46.977]], "sites_fractional": [["Ga", 0.9945, 0.4956, 0.596], ["Ga", 0.1645, 0.8276, 0.5977], ["Ga", 0.0017, 0.002, 0.5967], ["Ga", 0.1688, 0.3319, 0.598], ["Ga", 0.3327, 0.6648, 0.5957], ["Ga", 0.3315, 0.1647, 0.5949], ["Ga", 0.5005, 0.5009, 0.5962], ["Ga", 0.6687, 0.8337, 0.5984], ["Ga", 0.4962, 0.9983, 0.5973], ["Ga", 0.6606, 0.3322, 0.5958], ["Ga", 0.8322, 0.667, 0.5988], ["Ga", 0.8335, 0.1645, 0.5996], ["N", 0.1629, 0.6608, 0.583], ["N", 0.3294, 0.9956, 0.5831], ["N", 0.166, 0.1662, 0.5829], ["N", 0.333, 0.4989, 0.5832], ["N", 0.5028, 0.8348, 0.5841], ["N", 0.4979, 0.3335, 0.5823], ["N", 0.6677, 0.6676, 0.584], ["N", 0.8336, 0.0017, 0.584], ["N", 0.6661, 0.1652, 0.5845], ["N", 0.8281, 0.5002, 0.5835], ["N", 0.9998, 0.8322, 0.5842], ["N", 1.0, 0.3299, 0.5847], ["Ga", 0.1661, 0.6661, 0.5418], ["Ga", 0.3326, 0.9989, 0.5419], ["Ga", 0.1662, 0.1667, 0.5417], ["Ga", 0.333, 0.4995, 0.5419], ["Ga", 0.5013, 0.834, 0.5423], ["Ga", 0.5, 0.3338, 0.5413], ["Ga", 0.6674, 0.6672, 0.5424], ["Ga", 0.8332, 0.0006, 0.5425], ["Ga", 0.667, 0.1661, 0.5425], ["Ga", 0.8325, 0.5008, 0.542], ["Ga", 0.0, 0.833, 0.5425], ["Ga", 0.0, 0.3323, 0.5426], ["N", 0.0, 0.5, 0.5284], ["N", 0.1667, 0.8333, 0.5284], ["N", 0.0, 0.0, 0.5284], ["N", 0.1667, 0.3333, 0.5284], ["N", 0.3333, 0.6667, 0.5284], ["N", 0.3333, 0.1667, 0.5284], ["N", 0.5, 0.5, 0.5284], ["N", 0.6667, 0.8333, 0.5284], ["N", 0.5, 0.0, 0.5284], ["N", 0.6667, 0.3333, 0.5284], ["N", 0.8333, 0.6667, 0.5284], ["N", 0.8333, 0.1667, 0.5284], ["Ga", 0.0, 0.5, 0.4867], ["Ga", 0.1667, 0.8333, 0.4867], ["Ga", 0.0, 0.0, 0.4867], ["Ga", 0.1667, 0.3333, 0.4867], ["Ga", 0.3333, 0.6667, 0.4867], ["Ga", 0.3333, 0.1667, 0.4867], ["Ga", 0.5, 0.5, 0.4867], ["Ga", 0.6667, 0.8333, 0.4867], ["Ga", 0.5, 0.0, 0.4867], ["Ga", 0.6667, 0.3333, 0.4867], ["Ga", 0.8333, 0.6667, 0.4867], ["Ga", 0.8333, 0.1667, 0.4867], ["N", 0.1667, 0.6667, 0.4731], ["N", 0.3333, 1.0, 0.4731], ["N", 0.1667, 0.1667, 0.4731], ["N", 0.3333, 0.5, 0.4731], ["N", 0.5, 0.8333, 0.4731], ["N", 0.5, 0.3333, 0.4731], ["N", 0.6667, 0.6667, 0.4731], ["N", 0.8333, 1.0, 0.4731], ["N", 0.6667, 0.1667, 0.4731], ["N", 0.8333, 0.5, 0.4731], ["N", 0.0, 0.8333, 0.4731], ["N", 1.0, 0.3333, 0.4731], ["Ga", 0.1667, 0.6667, 0.4314], ["Ga", 0.3333, 1.0, 0.4314], ["Ga", 0.1667, 0.1667, 0.4314], ["Ga", 0.3333, 0.5, 0.4314], ["Ga", 0.5, 0.8333, 0.4314], ["Ga", 0.5, 0.3333, 0.4314], ["Ga", 0.6667, 0.6667, 0.4314], ["Ga", 0.8333, 1.0, 0.4314], ["Ga", 0.6667, 0.1667, 0.4314], ["Ga", 0.8333, 0.5, 0.4314], ["Ga", 0.0, 0.8333, 0.4314], ["Ga", 1.0, 0.3333, 0.4314], ["N", 0.0, 0.5, 0.4178], ["N", 0.1667, 0.8333, 0.4178], ["N", 0.0, 0.0, 0.4178], ["N", 0.1667, 0.3333, 0.4178], ["N", 0.3333, 0.6667, 0.4178], ["N", 0.3333, 0.1667, 0.4178], ["N", 0.5, 0.5, 0.4178], ["N", 0.6667, 0.8333, 0.4178], ["N", 0.5, 0.0, 0.4178], ["N", 0.6667, 0.3333, 0.4178], ["N", 0.8333, 0.6667, 0.4178], ["N", 0.8333, 0.1667, 0.4178], ["Ga", 0.0, 0.5, 0.3761], ["Ga", 0.1667, 0.8333, 0.3761], ["Ga", 0.0, 0.0, 0.3761], ["Ga", 0.1667, 0.3333, 0.3761], ["Ga", 0.3333, 0.6667, 0.3761], ["Ga", 0.3333, 0.1667, 0.3761], ["Ga", 0.5, 0.5, 0.3761], ["Ga", 0.6667, 0.8333, 0.3761], ["Ga", 0.5, 0.0, 0.3761], ["Ga", 0.6667, 0.3333, 0.3761], ["Ga", 0.8333, 0.6667, 0.3761], ["Ga", 0.8333, 0.1667, 0.3761], ["N", 0.1667, 0.6667, 0.3625], ["N", 0.3333, 1.0, 0.3625], ["N", 0.1667, 0.1667, 0.3625], ["N", 0.3333, 0.5, 0.3625], ["N", 0.5, 0.8333, 0.3625], ["N", 0.5, 0.3333, 0.3625], ["N", 0.6667, 0.6667, 0.3625], ["N", 0.8333, 1.0, 0.3625], ["N", 0.6667, 0.1667, 0.3625], ["N", 0.8333, 0.5, 0.3625], ["N", 0.0, 0.8333, 0.3625], ["N", 1.0, 0.3333, 0.3625], ["H", 0.3333, 1.0, 0.3408], ["H", 0.1667, 0.1667, 0.3408], ["H", 0.3333, 0.5, 0.3408], ["H", 0.5, 0.8333, 0.3408], ["H", 0.6667, 0.6667, 0.3408], ["H", 0.6667, 0.1667, 0.3408], ["H", 0.8333, 0.5, 0.3408], ["H", 0.0, 0.8333, 0.3408], ["H", 1.0, 0.3333, 0.3408], ["Ga", 0.9987, 0.5002, 0.0017], ["Ga", 0.1693, 0.8334, 0.9999], ["Ga", 0.0026, 0.0028, 0.9977], ["Ga", 0.1661, 0.333, 0.0002], ["Ga", 0.3353, 0.6678, 0.001], ["Ga", 0.3363, 0.1663, 0.0007], ["Ga", 0.5031, 0.5021, 0.9969], ["Ga", 0.6686, 0.8371, 0.001], ["Ga", 0.5018, 0.0013, 0.0015], ["Ga", 0.6659, 0.3334, 0.0003], ["Ga", 0.8326, 0.6707, 0.001], ["Ga", 0.8355, 0.169, 0.0005], ["N", 0.1665, 0.6656, 0.014], ["N", 0.3347, 0.9993, 0.0144], ["N", 0.1684, 0.1658, 0.0128], ["N", 0.3357, 0.4994, 0.0123], ["N", 0.5021, 0.8352, 0.0145], ["N", 0.5013, 0.3369, 0.0132], ["N", 0.6639, 0.6679, 0.0136], ["N", 0.8387, 0.0034, 0.0136], ["N", 0.6688, 0.1684, 0.0142], ["N", 0.8307, 0.5029, 0.0137], ["N", 0.0036, 0.8374, 0.0127], ["N", 0.0009, 0.3342, 0.0144], ["Ga", 0.1668, 0.6668, 0.0554], ["Ga", 0.3334, 0.9998, 0.0555], ["Ga", 0.1664, 0.1659, 0.0547], ["Ga", 0.3343, 0.4997, 0.0545], ["Ga", 0.5005, 0.8338, 0.0556], ["Ga", 0.5003, 0.3346, 0.0548], ["Ga", 0.6653, 0.6662, 0.055], ["Ga", 0.8347, 0.0007, 0.055], ["Ga", 0.6671, 0.1669, 0.0555], ["Ga", 0.8325, 0.5003, 0.0553], ["Ga", 0.001, 0.8347, 0.0547], ["Ga", 0.0001, 0.3332, 0.0555], ["N", 0.0, 0.5, 0.0689], ["N", 0.1667, 0.8333, 0.0689], ["N", 0.0, 0.0, 0.0689], ["N", 0.1667, 0.3333, 0.0689], ["N", 0.3333, 0.6667, 0.0689], ["N", 0.3333, 0.1667, 0.0689], ["N", 0.5, 0.5, 0.0689], ["N", 0.6667, 0.8333, 0.0689], ["N", 0.5, 0.0, 0.0689], ["N", 0.6667, 0.3333, 0.0689], ["N", 0.8333, 0.6667, 0.0689], ["N", 0.8333, 0.1667, 0.0689], ["Ga", 0.0, 0.5, 0.1106], ["Ga", 0.1667, 0.8333, 0.1106], ["Ga", 0.0, 0.0, 0.1106], ["Ga", 0.1667, 0.3333, 0.1106], ["Ga", 0.3333, 0.6667, 0.1106], ["Ga", 0.3333, 0.1667, 0.1106], ["Ga", 0.5, 0.5, 0.1106], ["Ga", 0.6667, 0.8333, 0.1106], ["Ga", 0.5, 0.0, 0.1106], ["Ga", 0.6667, 0.3333, 0.1106], ["Ga", 0.8333, 0.6667, 0.1106], ["Ga", 0.8333, 0.1667, 0.1106], ["N", 0.1667, 0.6667, 0.1242], ["N", 0.3333, 1.0, 0.1242], ["N", 0.1667, 0.1667, 0.1242], ["N", 0.3333, 0.5, 0.1242], ["N", 0.5, 0.8333, 0.1242], ["N", 0.5, 0.3333, 0.1242], ["N", 0.6667, 0.6667, 0.1242], ["N", 0.8333, 1.0, 0.1242], ["N", 0.6667, 0.1667, 0.1242], ["N", 0.8333, 0.5, 0.1242], ["N", 0.0, 0.8333, 0.1242], ["N", 1.0, 0.3333, 0.1242], ["Ga", 0.1667, 0.6667, 0.1659], ["Ga", 0.3333, 1.0, 0.1659], ["Ga", 0.1667, 0.1667, 0.1659], ["Ga", 0.3333, 0.5, 0.1659], ["Ga", 0.5, 0.8333, 0.1659], ["Ga", 0.5, 0.3333, 0.1659], ["Ga", 0.6667, 0.6667, 0.1659], ["Ga", 0.8333, 1.0, 0.1659], ["Ga", 0.6667, 0.1667, 0.1659], ["Ga", 0.8333, 0.5, 0.1659], ["Ga", 0.0, 0.8333, 0.1659], ["Ga", 1.0, 0.3333, 0.1659], ["N", 0.0, 0.5, 0.1795], ["N", 0.1667, 0.8333, 0.1795], ["N", 0.0, 0.0, 0.1795], ["N", 0.1667, 0.3333, 0.1795], ["N", 0.3333, 0.6667, 0.1795], ["N", 0.3333, 0.1667, 0.1795], ["N", 0.5, 0.5, 0.1795], ["N", 0.6667, 0.8333, 0.1795], ["N", 0.5, 0.0, 0.1795], ["N", 0.6667, 0.3333, 0.1795], ["N", 0.8333, 0.6667, 0.1795], ["N", 0.8333, 0.1667, 0.1795], ["Ga", 0.0, 0.5, 0.2211], ["Ga", 0.1667, 0.8333, 0.2211], ["Ga", 0.0, 0.0, 0.2211], ["Ga", 0.1667, 0.3333, 0.2211], ["Ga", 0.3333, 0.6667, 0.2211], ["Ga", 0.3333, 0.1667, 0.2211], ["Ga", 0.5, 0.5, 0.2211], ["Ga", 0.6667, 0.8333, 0.2211], ["Ga", 0.5, 0.0, 0.2211], ["Ga", 0.6667, 0.3333, 0.2211], ["Ga", 0.8333, 0.6667, 0.2211], ["Ga", 0.8333, 0.1667, 0.2211], ["N", 0.1667, 0.6667, 0.2348], ["N", 0.3333, 1.0, 0.2348], ["N", 0.1667, 0.1667, 0.2348], ["N", 0.3333, 0.5, 0.2348], ["N", 0.5, 0.8333, 0.2348], ["N", 0.5, 0.3333, 0.2348], ["N", 0.6667, 0.6667, 0.2348], ["N", 0.8333, 1.0, 0.2348], ["N", 0.6667, 0.1667, 0.2348], ["N", 0.8333, 0.5, 0.2348], ["N", 0.0, 0.8333, 0.2348], ["N", 1.0, 0.3333, 0.2348], ["H", 0.3333, 1.0, 0.2565], ["H", 0.1667, 0.1667, 0.2565], ["H", 0.3333, 0.5, 0.2565], ["H", 0.5, 0.8333, 0.2565], ["H", 0.6667, 0.6667, 0.2565], ["H", 0.6667, 0.1667, 0.2565], ["H", 0.8333, 0.5, 0.2565], ["H", 0.0, 0.8333, 0.2565], ["H", 1.0, 0.3333, 0.2565], ["O", 0.0055, 0.5398, 0.875], ["O", 0.96, 0.475, 0.9638], ["O", 0.8272, 0.4876, 0.9139], ["Ta", 0.6403, 0.7318, 0.7716], ["Y", 0.171, 0.4792, 0.8875], ["Y", 0.9951, 0.6387, 0.667], ["O", 0.4241, 0.2795, 0.6826], ["O", 0.3315, 0.0428, 0.7337], ["Ta", 0.6743, 0.0014, 0.9359], ["Ta", 0.9785, 0.8431, 0.8292], ["Y", 0.3432, 0.6414, 0.7177], ["O", 0.4984, 0.0806, 0.7892], ["O", 0.3498, 0.6931, 0.9625], ["O", 0.4512, 0.044, 0.8468], ["O", 0.3115, 0.9823, 0.6801], ["O", 0.5198, 0.5844, 0.8419], ["O", 0.5223, 0.5063, 0.9575], ["O", 0.3467, 0.6838, 0.6343], ["O", 0.215, 0.3863, 0.848], ["Ta", 0.9419, 0.0709, 0.7404], ["Ta", 0.3502, 0.5636, 0.8243], ["O", 0.0629, 0.0466, 0.831], ["O", 0.8034, 0.9215, 0.7611], ["Ta", 0.7479, 0.5408, 0.8019], ["Ta", 0.1864, 0.4162, 0.7668], ["Ta", 0.8653, 0.8598, 0.6569], ["O", 0.7086, 0.8439, 0.6368], ["O", 0.66, 0.3077, 0.961], ["O", 0.3441, 0.4999, 0.6845], ["O", 0.8289, 0.1705, 0.9606], ["O", 0.6881, 0.8748, 0.9623], ["O", 0.3045, 0.1553, 0.8008], ["Ta", 0.6418, 0.7189, 0.8696], ["Y", 0.1066, 0.6727, 0.7723], ["Ta", 0.4854, 0.1638, 0.935], ["O", 0.8292, 0.1766, 0.6398], ["O", 0.8629, 0.4324, 0.6863], ["O", 0.4681, 0.8269, 0.6858], ["Ta", 0.4541, 0.1501, 0.6624], ["Ta", 0.8336, 0.3593, 0.9369], ["O", 0.3714, 0.9968, 0.9146], ["O", 0.8371, 0.0143, 0.9171], ["O", 0.1925, 0.8294, 0.9613], ["O", 0.848, 0.6881, 0.6389], ["O", 0.6268, 0.166, 0.6786], ["O", 0.8086, 0.7485, 0.8019], ["O", 0.6686, 0.168, 0.9199], ["O", 0.5783, 0.8418, 0.8658], ["O", 0.4994, 0.7062, 0.7971], ["Ta", 0.2269, 0.2279, 0.8291], ["O", 0.1414, 0.2415, 0.9043], ["O", 0.1256, 0.5148, 0.744], ["O", 0.8407, 0.6017, 0.8391], ["O", 0.8167, 0.8233, 0.8558], ["O", 0.6281, 0.5542, 0.7729], ["O", 0.1659, 0.79, 0.6359], ["Ta", 0.3318, 0.8076, 0.6583], ["O", 0.5146, 0.8753, 0.9165], ["O", 0.0008, 0.0061, 0.6361], ["O", 0.0887, 0.8182, 0.8032], ["O", 0.5082, 0.0005, 0.9615], ["O", 0.0461, 0.218, 0.7661], ["O", 0.0834, 0.7841, 0.7344], ["O", 0.9912, 0.0086, 0.9566], ["Ta", 0.9013, 0.6235, 0.8793], ["O", 0.1391, 0.3059, 0.9619], ["O", 0.8152, 0.9067, 0.6913], ["O", 0.6382, 0.3104, 0.6359], ["Y", 0.3998, 0.8655, 0.8738], ["O", 0.0162, 0.8414, 0.6817], ["O", 0.2444, 0.7012, 0.9076], ["O", 0.8256, 0.711, 0.9632], ["O", 0.1984, 0.3293, 0.6365], ["O", 0.622, 0.3536, 0.8159], ["Ta", 0.0226, 0.1924, 0.9331], ["O", 0.3312, 0.4629, 0.7441], ["O", 0.6663, 0.7298, 0.9145], ["O", 0.1969, 0.692, 0.6861], ["O", 0.5586, 0.7269, 0.7379], ["O", 0.8802, 0.5309, 0.7817], ["O", 0.5957, 0.0248, 0.7335], ["O", 0.3499, 0.1794, 0.6335], ["Ta", 0.4438, 0.9907, 0.7537], ["O", 0.3637, 0.1566, 0.9626], ["O", 0.4607, 0.9915, 0.6366], ["O", 0.0498, 0.8029, 0.8621], ["Ta", 0.4631, 0.1729, 0.8207], ["O", 0.5015, 0.4982, 0.6354], ["O", 0.9317, 0.773, 0.9098], ["Ta", 0.157, 0.9328, 0.7113], ["Ta", 0.3565, 0.385, 0.6591], ["O", 0.2102, 0.5589, 0.7962], ["O", 0.3338, 0.7986, 0.7551], ["Ta", 0.3251, 0.8148, 0.9392], ["O", 0.8749, 0.1489, 0.7166], ["O", 0.9391, 0.4678, 0.6338], ["O", 0.4966, 0.3122, 0.9137], ["O", 0.2933, 0.3846, 0.8004], ["O", 0.9709, 0.3273, 0.9167], ["O", 0.0834, 0.0462, 0.7228], ["O", 0.3012, 0.6531, 0.8516], ["Ta", 0.7917, 0.3126, 0.6563], ["Ta", 0.541, 0.5048, 0.9177], ["O", 0.6797, 0.5582, 0.8852], ["Y", 0.6777, 0.9969, 0.6935], ["Ta", 0.8462, 0.8328, 0.9348], ["O", 0.4039, 0.5214, 0.9007], ["O", 0.3696, 0.2406, 0.8504]]}, "definitions": "The barrier for holes is the channel's valence edge less the insulator's, and that for electrons is the insulator's conduction edge less the channel's. By our own rule, the glass's valence edge passes over one filled level for every 20 anions, which in oxides usually puts it 0.2 to 0.7 eV under the highest, and with nitrogen can put it further. Its conduction edge passes over up to as many empty levels that are spread over fewer than ten atoms.", "run_times": ["r²SCAN and HSE06 on the channel's crystal (4 atoms): 11 s on 16 vCPUs (Intel Xeon).", "melt, quench and vibrations of the glass with PET-MAD, 6 runs (99 atoms): 1,159 to 2,492 s each on 4 vCPUs (AMD EPYC, Intel Xeon).", "r²SCAN relaxation of the glass in the DFT code, 6 runs (99 atoms): 208 to 518 s each on 16 vCPUs (AMD EPYC, Intel Xeon).", "levels of the glass in the DFT code, once with HSE06 and twice with dielectric-dependent PBE0, 6 runs (99 atoms): 199 to 825 s each on 16 vCPUs (AMD EPYC, Intel Xeon).", "melt and quench of the insulator on the channel with PET-MAD, 10 runs (276 atoms): 1,174 to 1,927 s each on 16 vCPUs (AMD EPYC).", "r²SCAN relaxation of the stack in the DFT code, 10 runs (366 atoms): 521 to 1,142 s each on 16 vCPUs (Intel Xeon)."]}